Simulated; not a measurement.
{"formula": "IrSi3As2", "space_group": "P1", "property": "lattice thermal conductivity", "of": {"temperature_K": 600}, "method": {"name": "the phonons' Boltzmann equation with three-phonon, four-phonon and isotope scattering, and wave-like tunnelling between branches, on forces from r²SCAN", "program": "The DFT code, phono3py 4.13 and FourPhonon 1.3, with our own scripts for the force constants", "known_error": "In our test of r²SCAN near 300 K on 44 crystals that are bonded in three dimensions, it lay typically 13% above single crystals' measured values and 50% above polycrystals', and one in ten was off by a factor of 2."}, "notes": ["The crystal is taken as perfectly ordered, and any mixing of its elements on one kind of site, as in a solid solution, would usually lower the conductivity, and greatly if their masses differ widely.", "The conductivity is a mean over directions, for the perfect lattice as it is at 0 K, whether or not that survives to this temperature.", "The force constants were fitted to the forces in 296 randomly displaced supercells, with Born charges found by perturbation theory with r²SCAN.", "The strongest bonds set the cubic forces' share, which says little of a loosely held atom.", "The carriers' medians are weighted by the heat that each mode carries, and that of the free path needn't be the product of the other two. These medians follow whichever modes still carry the heat, so more scattering can raise them.", "Branches are counted from the lowest at each wavevector.", "The phonons' mesh has 693 wavevectors, and a listed mode's share of the heat is that of all its equivalent wavevectors together. The modes nearest Γ also stand for the longer waves that the mesh misses, so their shares, and those of the lowest frequencies, depend on the mesh.", "Tunnelling between branches is in the conductivity, and is left out of the shares of the heat and of the medians.", "The grains' walls are taken to scatter every phonon. The values by axis within one grain include tunnelling.", "An element's sites are numbered in the order in which the structure lists them.", "Wavevectors q are in the reciprocal axes of the conventional cell.", "The values leave out spin–orbit coupling."], "values": {"conductivity_W_per_m_K": 8.1, "conductivity_by_axis_W_per_m_K": {"a": 8.1, "b": 9.3, "c": 7.0}, "principal_conductivities_W_per_m_K": [6.2, 8.4, 9.9], "isotopically_pure_conductivity_W_per_m_K": 8.2, "conductivity_in_100_nm_grains_W_per_m_K": 4.6, "conductivity_by_axis_within_one_100_nm_grain_W_per_m_K": {"a": 4.5, "b": 5.3, "c": 3.9}, "frequency_below_which_heat_is_carried_in_100_nm_grains_cm-1": {"50%": 77, "90%": 122}, "percent_of_heat_by_the_lowest_three_branches_in_100_nm_grains": 75, "lattice_thermal_diffusivity_mm2_per_s": 3.7, "isochoric_heat_capacity_MJ_per_m3_K": 2.2, "heat_carriers": {"median_free_path_nm": 68, "median_speed_km_per_s": 3.0, "median_lifetime_ps": 20, "percent_of_heat_capacity_that_carries_half_the_heat": 0.93}, "frequency_below_which_heat_is_carried_cm-1": {"50%": 62, "90%": 108}, "percent_of_heat_by_frequency_cm-1": {"0 to 40": 24, "40 to 60": 23, "60 to 80": 23, "80 to 100": 17, "100 to 120": 7, "120 to 140": 3, "over 140": 3}, "percent_of_heat_by_branch": {"1": 36, "2": 25, "3": 23, "4": 6, "5": 3, "6": 2, "7 to 36": 5}, "modes_that_carry_the_most_heat": [{"branch": 1, "at": "q = (0, 0, 1/7)", "equivalent_wavevectors": 2, "frequency_cm-1": 20, "speed_km_per_s": 4.0, "lifetime_ps": 130, "percent_of_heat": 2.5}, {"branch": 3, "at": "q = (0, 1/9, 0)", "equivalent_wavevectors": 2, "frequency_cm-1": 43, "speed_km_per_s": 6.1, "lifetime_ps": 45, "percent_of_heat": 2.2}, {"branch": 3, "at": "q = (1/11, 0, 0)", "equivalent_wavevectors": 2, "frequency_cm-1": 36, "speed_km_per_s": 5.8, "lifetime_ps": 54, "percent_of_heat": 2.1}, {"branch": 1, "at": "q = (0, 1/9, 0)", "equivalent_wavevectors": 2, "frequency_cm-1": 23, "speed_km_per_s": 3.4, "lifetime_ps": 110, "percent_of_heat": 1.6}, {"branch": 1, "at": "q = (1/11, 0, 0)", "equivalent_wavevectors": 2, "frequency_cm-1": 21, "speed_km_per_s": 4.0, "lifetime_ps": 84, "percent_of_heat": 1.5}, {"branch": 3, "at": "q = (0, 0, 1/7)", "equivalent_wavevectors": 2, "frequency_cm-1": 33, "speed_km_per_s": 5.2, "lifetime_ps": 37, "percent_of_heat": 1.2}, {"branch": 3, "at": "q = (1/11, 0, −1/7)", "equivalent_wavevectors": 2, "frequency_cm-1": 48, "speed_km_per_s": 5.6, "lifetime_ps": 36, "percent_of_heat": 1.2}, {"branch": 1, "at": "q = (1/11, −1/9, 0)", "equivalent_wavevectors": 2, "frequency_cm-1": 26, "speed_km_per_s": 3.5, "lifetime_ps": 73, "percent_of_heat": 1.1}], "heat_capacity_weighted_anharmonic_linewidth_percent_of_frequency": 0.98, "cubic_forces_at_classical_thermal_displacements_percent_of_harmonic": 20, "four_phonon_percent_of_heat_carrying_phonons_scattering": 6, "tunnelling_percent_of_conductivity": 1}, "structure": {"cell": {"a": 5.238, "b": 5.674, "c": 7.8, "alpha": 95.21, "beta": 93.18, "gamma": 109.23}, "sites": [["Ir", "1a", 0, 0, 0], ["Ir", "1a", 0.1196, 0.2443, 0.3828], ["Si", "1a", 0.1813, 0.7379, 0.8231], ["Si", "1a", 0.3413, 0.0176, 0.2135], ["Si", "1a", 0.4602, 0.2862, 0.6214], ["Si", "1a", 0.7108, 0.6155, 0.0764], ["Si", "1a", 0.7798, 0.2522, 0.1608], ["Si", "1a", 0.8189, 0.8866, 0.481], ["As", "1a", 0.3138, 0.3953, 0.891], ["As", "1a", 0.428, 0.6596, 0.2976], ["As", "1a", 0.6249, 0.975, 0.7415], ["As", "1a", 0.9145, 0.5299, 0.5617]], "relaxed_in": "r²SCAN", "starting_structure": "a calculated one from the Alexandria database"}, "ground_state": {"method": "r²SCAN", "program": "dft", "energy_above_hull_meV_per_atom": 75, "magnetic_order": "none"}, "notes_on_the_results": {"notes": ["The direction of the lowest principal value lies 26° from the normal to a and b.", "The conductivity would be 6% higher without four-phonon scattering, and unchanged in the relaxation-time approximation.", "Our own correction for the longest sound waves, which phono3py's mesh samples poorly, gives 13% of the conductivity.", "By the fitted force constants, the lowest optical mode at Γ is 109 cm⁻¹, moving the atoms mostly along b, with 70% of its kinetic energy on Ir (37% on Ir1 and 32% on Ir2) and 20% on As; and the lowest mode of the waves that double the cell, at q = (0, 0, 1/2), is 63 cm⁻¹, with 58% of its kinetic energy on Ir (31% on Ir2 and 27% on Ir1), 22% on As (13% on As2) and 20% on Si. A mode can be low because its atoms are heavy, so these shares needn't show which atom is held most loosely.", "A separate calculation of its harmonic spectrum, by frozen waves, found no imaginary mode at its own wavevectors.", "The remaining notes are on the crystal's structure and ground state.", "At its size, the gap in r²SCAN is typically 20 to 40% too narrow, by our tests, and can be under half the real one."]}, "run_times": {"this_property": ["Drawing of randomly displaced supercells: 3 s on 4 vCPUs (AMD EPYC).", "r²SCAN single point, 260 runs: from 4 s (36 atoms, 12 k-points) to 55 s (48 atoms, 2×2×2 k-mesh) on 16 vCPUs, summing to 60 min.", "r²SCAN single point, 40 runs: from 10 s (36 atoms, 2×2×2 k-mesh) to 45 s (48 atoms, 6 k-points) on 4 vCPUs, summing to 18 min.", "r²SCAN DFPT permittivity and Born charges with their ground state (12 atoms, 120 k-points, 432-point k-mesh for the density and further k-points of its own for the field's response): 5.2 min on 16 vCPUs (Intel Xeon).", "phono3py and FourPhonon, phonon Boltzmann transport with three-phonon scattering and randomly sampled four-phonon processes, after a fit of force constants to given forces (12 atoms, 693 three-phonon q-points): 22 min on 16 vCPUs (AMD EPYC).", "Together these used 24 vCPU-hours."]}}